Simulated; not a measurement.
{"material": "amorphous SiO₂/largely crystalline HfO₂ with an oxide layer of 75% Ga and 25% Nd", "family": "dipole layers between amorphous silica and largely crystalline hafnia", "design": {"dopant": "Ga", "codopant": "Nd", "share": 25}, "added_cations_1e14_per_cm2": {"Ga": 5.44, "Nd": 1.81}, "method": "Learned potentials made this structure. NEP89 quenched the two films, and PET-MAD relaxed them, and then, with every mass set to 25 u, melted the middle of the stack at 5000 K, held it at 3200 K for 4.5 ps, cooled it to 1400 K in 9 ps and then to 100 K, and relaxed it. r²SCAN in our DFT code at 500 eV (PAW, Γ point, dipole correction) then relaxed it for up to 12 steps, towards 0.12 eV/Å. Atoms tagged 0 stayed where the potentials put them, and those tagged 2 moved as one body. The undoped stacks' and crystalline oxides' values were calculated beforehand in our DFT code, with the same PAW files. A threshold shift is the vacuum step of a blank, which is the same stack with a layer of HfO₂, less this stack's. The learned potential is poor for open 4f shells, so it melted La in place of Nd, and only the DFT relaxation tells the two apart. There Nd is trivalent, with its 4f electrons held in the core, so their levels are left out of the gap.", "check_against_measurements": "This method missed its check: for six elements, differences between mean shifts were 0.32 V off, where 0.25 was allowed and predicting no change gives 0.44. That supports a large change's direction, and not its size. The other quantities are unchecked. No measured shift was compared for Ga. No measured shift was compared for Nd.", "limits": "There is no silicon channel, gate metal or fixed charge, and the layer was put at the interface by hand. The potentials have no explicit long-range electrostatics. PET-MAD's energies favour large dipoles more than r²SCAN's do, so it probably exaggerates differences between layers. The slab's free faces can set its gap. The melt's height is fixed by an assumed volume for each oxide, which the added thickness mostly repeats.", "note": "This is one small glass. Its step scatters from glass to glass by 0.6 to 1.2 V, depending on the layer, so only the mean of many is a prediction. A state's shares are as our DFT code divides it among the atoms, and another division would give other shares.", "caution": "Some of these results are doubtful; see the notes after them.", "zero_of_the_shifts": "The blank only adds HfO₂ to HfO₂, which should shift nothing, yet its vacuum step lies 0.26 ± 0.05 V from that of the stack with no layer, for an unknown cause. So the zero of these shifts is unsure by about that much, and those from the blank were mostly more negative than the measured ones. This layer's mean shift is negative from the blank and positive from the stack with no layer, so the calculation doesn't show which way it moves a threshold.", "threshold_shift_of_all_cells_V": {"mean": -0.177, "standard_error": 0.075, "cells": 128, "mean_from_the_stack_with_no_layer": 0.088}, "r2SCAN": {"vacuum_step_hafnia_less_silica_eV": -2.181, "slab_gap_eV": 4.145, "highest_filled_state_shares": {"Si": 0.02, "O": 0.95, "Hf": 0.0, "Ga": 0.02, "Nd": 0.0}, "lowest_empty_state_shares": {"Si": 0.0, "O": 0.42, "Hf": 0.52, "Ga": 0.05, "Nd": 0.0}, "threshold_shift_V": 0.159, "largest_force_left_eV_per_angstrom": 0.234, "dopants": {"Ga": {"effective_coordination_number": 4.0, "oxygen_bond_angstrom": 1.849, "share_of_its_oxygens_on_Si": 0.64, "share_of_its_oxygens_on_Hf": 0.32}, "Nd": {"effective_coordination_number": 6.2, "oxygen_bond_angstrom": 2.413, "share_of_its_oxygens_on_Si": 0.69, "share_of_its_oxygens_on_Hf": 0.38}}, "Si_O_Si_bridges": 38, "oxygens_on_one_Si": 20, "O_O_bonds": 0}, "structure_from_the_learned_potentials": {"cell_angstrom": [10.5, 10.5, 29.0], "elements": "Si O Si O Si O Si Si O O O Si O Si O O O Si O O O O Si O Si O O O O Si O O O O O O Si Si Si Si Si O O O O O Si O O O O O O O O O Si O O O Si Si O O O Si O Si O O Si Si O O Hf Hf O O Hf O Hf O O O O Hf Hf O Hf O Hf O O Hf O O O O O Hf O Hf O O O O Hf O O O O Hf O O Hf O O Hf Hf O O Hf O Hf Hf O Hf O O O Hf O O O Hf O O O O O O Hf Hf O O O Ga O Nd O Ga O Nd O O Ga Ga O O Ga Ga O O O", "tags": "01010000111111011111110110011001001011101000011110000010000101001101001012122112212112211222111221112121111122121111221112221212122122122212122211111111111111111111", "positions_angstrom": [[3.743, 9.258, 7.407], [4.882, 4.266, 10.808], [0.996, 9.025, 6.565], [4.908, 1.593, 10.951], [5.669, 6.847, 7.573], [3.729, 0.395, 7.62], [1.188, 6.043, 6.246], [9.689, 3.949, 6.014], [7.178, 9.077, 15.432], [1.356, 9.555, 13.402], [6.293, 4.049, 13.0], [8.736, 1.104, 9.503], [1.262, 7.421, 10.325], [1.607, 4.092, 10.865], [6.398, 7.084, 8.998], [7.01, 2.713, 15.473], [5.613, 1.131, 13.441], [5.985, 5.02, 11.77], [0.399, 4.459, 9.891], [9.16, 2.178, 10.753], [5.3, 4.788, 16.425], [0.707, 3.525, 12.116], [3.985, 4.706, 6.367], [8.342, 9.825, 13.157], [4.889, 0.544, 12.158], [5.349, 4.508, 5.441], [6.988, 3.467, 7.275], [8.648, 10.211, 10.252], [3.264, 0.382, 12.504], [10.188, 5.199, 8.68], [9.614, 4.097, 7.642], [0.65, 1.082, 12.164], [8.946, 6.193, 8.964], [3.477, 3.138, 6.606], [2.42, 5.355, 11.426], [4.702, 2.614, 8.687], [3.997, 3.925, 16.215], [8.577, 9.59, 14.729], [4.312, 2.899, 10.213], [4.295, 1.884, 7.303], [5.606, 9.336, 15.509], [2.595, 9.152, 6.258], [4.532, 5.652, 7.618], [8.241, 4.316, 5.309], [0.747, 9.041, 8.176], [2.666, 2.99, 10.347], [1.942, 6.883, 11.727], [5.524, 6.461, 12.329], [7.97, 7.674, 11.039], [8.18, 1.117, 6.271], [0.695, 7.567, 5.899], [9.844, 1.242, 8.28], [0.072, 10.287, 6.077], [0.232, 5.026, 5.428], [1.696, 9.93, 10.542], [2.716, 5.594, 5.842], [6.854, 4.629, 6.124], [5.634, 1.477, 6.49], [7.288, 1.22, 8.682], [4.743, 9.08, 14.153], [9.772, 1.103, 6.629], [10.073, 2.276, 12.1], [5.046, 8.304, 7.07], [3.22, 8.6, 8.8], [7.255, 5.218, 10.753], [7.661, 6.569, 9.937], [6.85, 6.189, 6.633], [1.716, 8.722, 9.455], [0.929, 5.877, 7.857], [10.278, 2.436, 5.83], [1.74, 10.403, 12.074], [7.044, 1.832, 7.186], [1.283, 3.074, 18.027], [3.054, 2.98, 21.678], [8.866, 2.421, 15.596], [1.805, 6.472, 23.265], [5.909, 4.726, 23.688], [6.582, 6.416, 18.148], [2.869, 10.072, 19.502], [0.659, 4.723, 23.691], [1.806, 2.974, 23.264], [4.645, 9.939, 18.552], [8.304, 2.973, 21.679], [7.043, 4.703, 19.897], [5.662, 9.618, 11.699], [9.717, 8.222, 22.16], [7.056, 2.974, 23.265], [9.477, 4.498, 19.688], [2.683, 3.036, 19.536], [0.661, 8.223, 23.685], [4.468, 8.226, 22.16], [5.583, 9.976, 21.875], [9.388, 1.265, 20.073], [5.551, 4.732, 18.467], [1.597, 4.83, 19.709], [0.661, 1.224, 23.688], [8.303, 6.477, 21.678], [7.07, 0.717, 18.93], [4.16, 8.053, 20.085], [5.371, 8.045, 18.439], [3.102, 4.728, 23.637], [8.069, 6.488, 19.544], [0.331, 6.471, 21.875], [0.99, 1.587, 15.81], [4.921, 8.256, 16.509], [0.93, 6.689, 12.998], [5.366, 1.261, 18.042], [9.51, 8.127, 20.093], [0.334, 2.974, 21.874], [3.052, 9.974, 21.677], [1.332, 6.547, 17.787], [9.718, 4.722, 22.162], [2.166, 10.384, 17.558], [2.704, 4.938, 15.985], [0.541, 1.159, 17.801], [1.64, 1.21, 19.656], [8.353, 1.228, 23.636], [1.804, 9.973, 23.262], [8.473, 9.962, 19.576], [4.155, 4.688, 19.981], [3.922, 3.055, 17.68], [9.718, 1.225, 22.161], [5.91, 1.224, 23.69], [7.054, 6.475, 23.264], [8.148, 2.87, 19.457], [3.103, 8.224, 23.635], [2.649, 6.529, 19.641], [3.102, 1.226, 23.63], [6.487, 2.971, 18.254], [8.35, 4.726, 23.633], [4.468, 4.726, 22.161], [9.212, 2.432, 17.702], [8.353, 8.225, 23.637], [8.302, 9.976, 21.679], [0.146, 4.789, 18.006], [5.582, 2.975, 21.876], [3.053, 6.475, 21.678], [5.911, 8.227, 23.687], [4.208, 1.492, 19.842], [0.329, 9.973, 21.875], [8.939, 0.47, 15.507], [4.47, 1.224, 22.159], [7.056, 9.975, 23.266], [5.582, 6.476, 21.873], [10.179, 4.232, 16.029], [3.962, 2.933, 14.935], [7.712, 9.365, 11.534], [9.958, 9.803, 18.144], [1.25, 3.59, 14.551], [1.681, 8.363, 19.508], [0.709, 8.014, 14.206], [3.912, 6.487, 18.047], [2.749, 10.403, 15.279], [7.089, 8.423, 19.466], [9.421, 6.571, 18.07], [5.776, 2.786, 14.149], [0.106, 8.04, 18.468], [9.697, 8.455, 15.045], [3.123, 7.911, 12.04], [2.776, 6.735, 16.542], [4.838, 8.08, 12.563], [5.172, 0.318, 16.16], [9.495, 2.581, 13.595], [2.128, 8.02, 15.471]]}, "structure_after_r2SCAN": {"cell_angstrom": [10.5, 10.5, 29.0], "elements": "Si O Si O Si O Si Si O O O Si O Si O O O Si O O O O Si O Si O O O O Si O O O O O O Si Si Si Si Si O O O O O Si O O O O O O O O O Si O O O Si Si O O O Si O Si O O Si Si O O Hf Hf O O Hf O Hf O O O O Hf Hf O Hf O Hf O O Hf O O O O O Hf O Hf O O O O Hf O O O O Hf O O Hf O O Hf Hf O O Hf O Hf Hf O Hf O O O Hf O O O Hf O O O O O O Hf Hf O O O Ga O Nd O Ga O Nd O O Ga Ga O O Ga Ga O O O", "tags": "01010000111111011111110110011001001011101000011110000010000101001101001012122112212112211222111221112121111122121111221112221212122122122212122211111111111111111111", "positions_angstrom": [[3.743, 9.258, 7.407], [4.898, 3.698, 11.074], [0.996, 9.025, 6.565], [4.509, 1.06, 10.639], [5.669, 6.847, 7.573], [3.729, 0.395, 7.62], [1.188, 6.043, 6.246], [9.689, 3.949, 6.014], [7.368, 8.989, 15.331], [1.312, 9.206, 13.321], [6.597, 3.822, 12.974], [8.725, 0.963, 9.453], [1.292, 7.276, 10.16], [1.561, 3.941, 10.795], [6.398, 7.084, 8.998], [6.899, 2.176, 15.293], [5.816, 0.928, 12.945], [6.041, 4.677, 11.731], [0.331, 4.41, 9.899], [9.225, 1.94, 10.725], [5.208, 4.127, 16.246], [0.695, 3.349, 12.066], [3.985, 4.706, 6.367], [8.546, 9.68, 13.095], [4.869, 0.189, 11.935], [5.349, 4.508, 5.441], [6.988, 3.467, 7.275], [8.594, 10.029, 10.134], [3.336, -0.033, 12.586], [10.188, 5.199, 8.68], [9.614, 4.097, 7.642], [0.85, 0.965, 12.284], [8.946, 6.193, 8.964], [3.477, 3.138, 6.606], [2.492, 5.17, 11.234], [4.702, 2.614, 8.687], [3.933, 3.253, 15.956], [8.791, 9.376, 14.659], [4.191, 2.58, 10.192], [4.295, 1.884, 7.303], [5.787, 8.92, 15.312], [2.595, 9.152, 6.258], [4.532, 5.652, 7.618], [8.241, 4.316, 5.309], [0.747, 9.041, 8.176], [2.558, 2.803, 10.237], [1.96, 6.678, 11.529], [5.423, 6.051, 12.278], [7.9, 7.445, 11.141], [8.18, 1.117, 6.271], [0.695, 7.567, 5.899], [9.844, 1.242, 8.28], [0.072, 10.287, 6.077], [0.232, 5.026, 5.428], [1.637, 9.797, 10.557], [2.716, 5.594, 5.842], [6.854, 4.629, 6.124], [5.634, 1.477, 6.49], [7.288, 1.22, 8.682], [4.972, 8.658, 13.941], [9.772, 1.103, 6.629], [10.138, 2.038, 12.035], [5.046, 8.304, 7.07], [3.22, 8.6, 8.8], [7.139, 5.023, 10.565], [7.617, 6.448, 9.917], [6.85, 6.189, 6.633], [1.713, 8.648, 9.416], [0.929, 5.877, 7.857], [10.278, 2.436, 5.83], [1.782, 10.148, 12.104], [7.044, 1.832, 7.186], [1.074, 2.238, 17.721], [2.828, 2.265, 21.417], [8.768, 2.165, 15.431], [1.579, 5.757, 23.003], [5.682, 4.012, 23.427], [6.383, 5.713, 17.968], [2.631, 9.28, 19.247], [0.432, 4.008, 23.43], [1.58, 2.259, 23.003], [4.341, 9.229, 18.204], [8.077, 2.259, 21.417], [6.842, 4.038, 19.711], [5.687, 9.293, 11.5], [9.491, 7.507, 21.899], [6.829, 2.26, 23.004], [9.305, 3.896, 19.639], [2.461, 2.237, 19.233], [0.435, 7.508, 23.423], [4.242, 7.511, 21.899], [5.356, 9.261, 21.614], [9.11, 0.585, 19.805], [5.377, 4.028, 18.28], [1.428, 4.066, 19.344], [0.434, 0.51, 23.426], [8.076, 5.763, 21.416], [6.92, -0.155, 18.42], [3.96, 7.353, 19.827], [5.241, 7.39, 18.18], [2.875, 4.013, 23.375], [7.892, 5.795, 19.312], [0.105, 5.756, 21.614], [1.412, 0.813, 15.497], [5.281, 7.725, 16.251], [0.81, 6.445, 12.644], [5.196, 0.553, 17.838], [9.321, 7.411, 19.823], [0.107, 2.26, 21.613], [2.826, 9.259, 21.415], [1.132, 5.841, 17.515], [9.492, 4.008, 21.9], [1.92, 9.437, 17.252], [2.599, 4.206, 15.742], [0.49, 0.295, 17.236], [1.453, 0.412, 19.302], [8.126, 0.513, 23.375], [1.578, 9.258, 23.0], [8.313, 9.26, 19.29], [3.93, 4.016, 19.712], [3.764, 2.342, 17.383], [9.492, 0.51, 21.899], [5.684, 0.51, 23.428], [6.828, 5.76, 23.002], [7.982, 2.287, 19.282], [2.876, 7.51, 23.374], [2.484, 5.799, 19.353], [2.876, 0.511, 23.368], [6.262, 2.24, 18.189], [8.123, 4.011, 23.372], [4.242, 4.011, 21.9], [8.984, 2.332, 17.519], [8.127, 7.51, 23.375], [8.076, 9.261, 21.418], [-0.072, 3.983, 17.809], [5.356, 2.26, 21.615], [2.827, 5.76, 21.416], [5.685, 7.513, 23.426], [4.016, 0.76, 19.618], [0.103, 9.259, 21.613], [9.3, 0.196, 15.574], [4.244, 0.51, 21.898], [6.83, 9.26, 23.004], [5.355, 5.762, 21.612], [10.246, 3.637, 15.73], [3.977, 2.425, 14.569], [7.77, 9.194, 11.501], [9.794, 9.057, 17.873], [1.369, 2.755, 14.348], [1.453, 7.587, 19.308], [0.675, 7.587, 13.992], [3.728, 5.915, 17.721], [2.906, 9.561, 15.102], [6.901, 7.721, 19.276], [9.224, 5.793, 17.818], [5.815, 2.471, 13.874], [-0.086, 7.286, 18.188], [9.797, 8.151, 14.974], [3.139, 7.684, 11.93], [2.518, 5.972, 16.275], [4.904, 7.732, 12.326], [5.103, -0.187, 15.914], [9.492, 2.199, 13.503], [2.162, 7.295, 15.133]]}, "notes_on_the_results": {"known_limit": "Where our DFT code holds a lanthanide's 4f shell in the core, it uses pslibrary's PAW files with an added f projector. That projector was set by agreement with VASP, so a repeat in VASP isn't wholly independent. "}, "run_times": ["melt and quench of 2 cells with the learned potential PET-MAD, 64 runs (164 atoms): 2,640 to 5,559 s each on 4 vCPUs (AMD EPYC, Intel Xeon).", "r²SCAN relaxation in our DFT code, 128 runs (164 atoms): 117 to 1,167 s each on 16 vCPUs (AMD EPYC, Intel Xeon).", "HSE06 single point in our DFT code, 4 runs (164 atoms): 481 to 775 s each on 16 vCPUs (AMD EPYC, Intel Xeon)."]}